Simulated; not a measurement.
{"formula": "Sc6As2S", "space_group": "C2/m", "property": "surface energy and work function", "of": {"face": "(0 1 0)", "termination": "Sc6As2S, with Sc6As2S at 1.88 Å beneath it as cut"}, "method": {"name": "r²SCAN on a slab", "program": "dft", "known_error": "In our r²SCAN tests on four faces of Fe and Ni, work functions were 0.25 to 1.0 eV too low, and Fe's mean surface energy matched measurement; other magnets' are untested."}, "notes": ["The slab was started in the crystal's magnetic order, and no other was tried at the face.", "The surface stress is rough: in our test on one face of a metal, it went from 0.8 to 1.9 N/m with the mesh and the thickness.", "The cut breaks 20.5 Sc–Sc (3.16 to 3.56 Å), 12.3 Sc–As (2.79 to 2.82 Å) and 4.1 Sc–S (2.52 Å) bonds per nm², for the two new faces together.", "The slab is bare and stoichiometric. A learned potential (PET-OMat) chose its cut and starting positions, from which r²SCAN relaxed it. A reconstruction may have been missed, and no other thickness was tried."], "caution": "The crystal's structure or ground state is in some doubt; see the notes after the results.", "structure": {"cell": {"a": 11.254, "b": 3.751, "c": 8.665, "beta": 90.43}, "sites": [["Sc", "4i", 0.0657, 0, 0.2757], ["Sc", "4i", 0.3574, 0, 0.0586], ["Sc", "4i", 0.3571, 0, 0.4474], ["As", "4i", 0.2516, 0, 0.7507], ["S", "2a", 0, 0, 0]], "relaxed_in": "r²SCAN", "starting_structure": "a calculated one from the Alexandria database", "slab": {"atoms": 54, "thickness_A": 11.3, "surface_cell": {"a": 8.67, "b": 11.25, "gamma": 89.6}}}, "values": {"surface_energy_J_per_m2": 1.4, "work_function_eV": 3.37, "tensile_surface_stress_averaged_over_directions_N_per_m": 1.3, "outer_atoms_move_out_from_slab_middle_A": {"S": 0.08, "Sc": {"least": -0.21, "greatest": 0.02}, "As": -0.03}}, "ground_state": {"method": "r²SCAN", "program": "dft", "energy_above_hull_meV_per_atom": 3, "magnetic_order": "antiferromagnetic", "kind_of_order_is_decided_in_this_method": false}, "notes_on_the_results": {"notes": ["The remaining notes are on the crystal's structure and ground state.", "The magnetic order is undecided, since the lowest states are too close to rank with confidence. DFT often gives a metal weak moments that the real one lacks, so this one's may not be real."]}, "run_times": {"this_property": ["The learned potential PET-OMat, first guess at the structure, which DFT may not use (18 atoms): 7 s on 4 vCPUs (Intel Xeon).", "The learned potential PET-OMat, screening and relaxations of candidate slabs, 3 runs (at most 96 atoms): from 23 s (1 face) to 2.9 min (15 faces) on 16 vCPUs (AMD EPYC), summing to 4.1 min.", "r²SCAN relaxation in a fixed cell (72 atoms, 15 k-points, spin-polarised, cell with vacuum, 5 steps): 15 s on one H100 GPU.", "r²SCAN relaxation in a fixed cell, 2 runs (spin-polarised, cell with vacuum): 2.3 min (36 atoms, 40 k-points, 5 steps) and 18 min (54 atoms, 20 k-points, 8 steps) on 16 vCPUs (Intel Xeon).", "r²SCAN single point, 5 runs (spin-polarised): from 90 s (18 atoms, 600 k-points) to 9.9 min (54 atoms, 35 k-points, cell with vacuum) on 16 vCPUs, summing to 24 min.", "r²SCAN single point (18 atoms, 700 k-points, spin-polarised): 9 s on one H100 GPU.", "Together these used 13 vCPU-hours and 24 s of an H100.", "These runs were for 3 cuts of its faces together."]}}